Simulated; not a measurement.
{"material": "NbIr on ZnO(10-10)", "family": "contacts to zinc oxide and gallium oxide", "design": {"semiconductor": "ZnO", "face": "(10-10)", "contact": "NbIr"}, "name": "NbIr on ZnO(10-10)", "semiconductor": "ZnO", "semiconductor_face": "(10-10)", "contact": "NbIr", "contact_structure": "relaxed from COD 2310164", "contact_space_group": "P4/mmm", "spin": "none, so any magnetic order is left out", "terminating_element": null, "segregated_element": null, "method": "Periodic cells of alternating semiconductor and contact, each with two interfaces and its own orientation of the contact, which takes the strain. The learned potential PET-MAD chose each cell's endings and arrangement. Our DFT code then relaxed all but the semiconductor's middle in r²SCAN (PAW, 480 eV). A barrier joins r²SCAN's Fermi level to the bulk's HSE06 band edges through the electrostatic potential in that middle, with spin–orbit coupling in the valence edge. It and the interface energy are means of the cell's two interfaces. The interface energy is against the bulk semiconductor and the strained contact, whose strain energy is the learned potential's, at the chemical potentials given, which are in the middle of any range that is left free, and against the pure element for any added atoms. That with no reservoir has each cell at the potentials that favour it least, of those that the two crystals allow. A relaxation has settled once its forces are under 0.12 eV/Å and the next step promises under 0.03 eV, or once they are under 0.35 eV/Å and two steps have gained under 0.03 eV.", "check_against_measurements": {"summary": "This method failed its comparison with measurements on such contacts. Against published electron barriers of 28 contacts on ZnO and β-Ga₂O₃, it was 0.57 eV off (root mean square), and 0.28 eV too low on average. The difference between two contacts was 0.75 eV off, which is worse than the 0.25 eV of predicting none, as it makes barriers vary with the metal far more than measured ones do. Compounds and interface energies are unchecked. That comparison came before the search was made to favour stoichiometric faces, and a rerun of most of its cases was still worse than predicting none. The calculated gaps of ZnO and β-Ga₂O₃ are only 2.50 and 4.19 eV, against a measured 3.35 (as quoted in Allen's thesis, University of Canterbury, 2008) and 4.88 (as quoted by Mock et al., Physical Review B 96, 245205, 2017), so hole barriers are probably too low. So these values are this method's, and aren't known to be a real contact's.", "properties": {}}, "notes": ["with one cell, the barrier is that of the arrangement found, and another search could give a different one", "every interface is clean and at 0 K; the search lets the outer 3 to 4 Å of each crystal mix, which for a reactive metal can take up most or all of the contact, as that may be only 11 Å thick", "the search is short and can miss the lowest arrangement, and the barriers have no image lowering or band bending", "the k-mesh is shifted to leave out the zone's centre, so states at a band's very edge aren't sampled; a negative barrier means that the Fermi level lies in the band, and its size is rough", "VASP supplied the band edges' small steps from the k-mesh to the true extrema, and the spin–orbit shift", "in choosing the cells, any more or less O than a stoichiometric face has was priced at whichever end of the semiconductor's range of chemical potentials favours it least"], "caution": "Some of these results are doubtful; see the notes after them.", "electron_barrier_eV": -0.14, "hole_barrier_eV": 2.64, "hse06_band_gap_eV": 2.5, "interface_energy_J_per_m2": 0.43, "interface_energy_with_no_reservoir_J_per_m2": 0.78, "values_are": "means over the cells", "cells_without_a_result": 0, "barrier_standard_error_eV": 0.3, "barrier_standard_error_is": "from the difference between a cell's two interfaces", "chemical_potentials_against_the_elements_eV": {"Zn": -1.64, "O": -1.64, "Nb": -0.59, "Ir": -0.59}, "cells": [{"contact_face": "(101)", "contact_strains_percent": [-1.0, -6.9], "area_angstrom2": 50.8, "formula": "Ir24Nb23O43Zn42", "electron_barrier_eV": -0.14, "hole_barrier_eV": 2.64, "interface_energy_J_per_m2": 0.43, "rough_electron_barriers_at_the_semiconductors_upper_and_lower_faces_from_the_field_in_its_middle_eV": [0.16, -0.44], "k_mesh": [6, 4, 1], "largest_force_eV_per_angstrom": 0.099, "relaxation_settled": true, "thickest_mixed_layer_angstrom": 0.0, "contact_atoms": 47, "contact_atoms_over_3.6_angstrom_from_the_semiconductors": 32, "structure_from_the_learned_potential": {"lattice_angstrom": [[0.0, 5.226, 0.0], [-9.716, 0.0, 0.0], [1.318, -1.495, 34.801]], "species": ["Ir", "Nb", "Nb", "Nb", "Nb", "Ir", "Ir", "Ir", "Ir", "Ir", "Ir", "Ir", "Nb", "Nb", "Nb", "Zn", "O", "O", "Zn", "O", "Zn", "O", "Zn", "Zn", "O", "O", "Zn", "O", "O", "O", "Zn", "Zn", "Zn", "Zn", "O", "Zn", "O", "Zn", "O", "Zn", "O", "Zn", "O", "Zn", "O", "Zn", "O", "Zn", "O", "Zn", "O", "Zn", "O", "Zn", "O", "Zn", "O", "Zn", "O", "Zn", "O", "Zn", "O", "Zn", "O", "Zn", "O", "Zn", "O", "Zn", "O", "Zn", "O", "Zn", "O", "Zn", "O", "Zn", "O", "Zn", "O", "Zn", "Zn", "O", "O", "Zn", "O", "O", "Zn", "O", "Zn", "O", "Zn", "Zn", "Zn", "O", "Zn", "O", "O", "O", "Nb", "Nb", "Nb", "Nb", "Ir", "Ir", "Ir", "Ir", "Ir", "Ir", "Ir", "Ir", "Nb", "Nb", "Nb", "Nb", "Nb", "Nb", "Nb", "Nb", "Ir", "Ir", "Ir", "Ir", "Nb", "Nb", "Nb", "Nb", "Ir", "Ir", "Ir", "Ir"], "cartesian_positions_angstrom": [[-8.292, 3.122, -13.828], [-1.264, 4.434, -13.923], [-3.671, 3.153, -13.758], [-5.956, 1.657, -13.695], [-8.572, 0.52, -13.649], [-1.031, 1.892, -13.153], [-5.954, 4.394, -13.056], [-3.439, 0.564, -12.9], [-9.416, 3.997, -11.687], [-7.456, 2.282, -11.508], [-2.298, 3.549, -11.381], [-4.837, 2.488, -11.353], [-1.475, 0.64, -10.81], [-4.524, 5.15, -10.598], [-8.044, 0.346, -10.283], [-0.288, 3.004, -9.464], [-6.291, 5.147, -9.387], [-3.055, 0.565, -9.296], [-6.324, 2.925, -9.351], [0.012, 0.934, -9.276], [-3.354, 2.611, -9.294], [-0.04, 3.309, -7.54], [-0.023, 0.051, -7.432], [-3.193, 5.161, -7.406], [-3.253, 3.192, -7.446], [-6.474, 3.144, -7.444], [-6.446, 5.142, -7.35], [-8.083, 0.618, -6.569], [-4.824, 0.574, -6.538], [-1.613, 0.642, -6.513], [-8.153, 2.607, -6.573], [-1.607, 2.613, -6.528], [-4.857, 2.546, -6.491], [-4.854, -0.012, -4.621], [-4.86, 3.24, -4.675], [-1.619, -0.0, -4.624], [-1.618, 3.251, -4.686], [-8.099, -0.002, -4.643], [-8.103, 3.241, -4.716], [-6.478, 2.62, -3.74], [-6.478, 0.64, -3.74], [-3.239, 2.62, -3.74], [-3.239, 0.64, -3.74], [0.0, 2.62, -3.74], [0.0, 0.64, -3.74], [-3.239, 0.008, -1.87], [-3.239, 3.253, -1.87], [0.0, 0.008, -1.87], [0.0, 3.253, -1.87], [-6.478, 0.008, -1.87], [-6.478, 3.253, -1.87], [-4.858, 2.62, -0.935], [-4.858, 0.64, -0.935], [-1.619, 2.62, -0.935], [-1.619, 0.64, -0.935], [-8.097, 2.62, -0.935], [-8.097, 0.64, -0.935], [-1.619, 0.008, 0.935], [-1.619, 3.253, 0.935], [-8.097, 0.008, 0.935], [-8.097, 3.253, 0.935], [-4.858, 0.008, 0.935], [-4.858, 3.253, 0.935], [-3.239, 2.62, 1.87], [-3.239, 0.64, 1.87], [0.0, 2.62, 1.87], [0.0, 0.64, 1.87], [-6.478, 2.62, 1.87], [-6.478, 0.64, 1.87], [0.0, 0.008, 3.74], [0.0, 3.253, 3.74], [-6.478, 0.008, 3.74], [-6.478, 3.253, 3.74], [-3.239, 0.008, 3.74], [-3.239, 3.253, 3.74], [-1.623, 2.592, 4.612], [-1.616, 0.619, 4.653], [-8.089, 2.642, 4.642], [-8.103, 0.671, 4.627], [-4.859, 2.626, 4.711], [-4.859, 0.626, 4.751], [-1.594, 5.106, 6.441], [-8.112, 5.296, 6.464], [-8.098, 3.336, 6.498], [-1.653, 3.137, 6.511], [-4.896, 5.259, 6.658], [-4.801, 3.239, 6.64], [-6.58, 0.89, 7.391], [-9.7, 2.616, 7.344], [-0.03, 0.635, 7.428], [-3.215, 2.347, 7.444], [-3.139, 0.366, 7.5], [-6.488, 2.909, 7.544], [-7.257, 0.867, 9.172], [-2.919, 4.664, 9.255], [-9.718, 3.279, 9.191], [-0.217, 0.181, 9.286], [-6.848, 3.789, 9.336], [-2.862, 2.611, 9.395], [-4.8, 0.447, 9.567], [-1.208, 2.536, 10.76], [-8.389, 3.537, 10.763], [-3.746, 1.35, 11.003], [-5.898, 4.723, 11.004], [-8.47, 0.974, 11.398], [-1.382, -0.044, 11.503], [-6.119, 2.252, 11.817], [-3.619, 3.786, 11.864], [-0.026, 3.072, 13.166], [-7.319, 4.344, 13.346], [-2.442, 1.767, 13.433], [-4.876, 0.42, 13.535], [-9.682, 0.48, 13.887], [-7.327, 1.762, 14.065], [-2.32, 4.408, 14.098], [-4.824, 3.062, 14.126], [-9.346, 3.23, 15.903], [-6.9, 4.546, 15.976], [-2.059, 1.921, 15.995], [-4.462, 0.611, 16.084], [-9.289, 0.631, 16.475], [-6.781, 1.984, 16.648], [-1.951, 4.558, 16.687], [-4.38, 3.283, 16.732], [-8.109, 1.231, 18.74], [-5.456, 2.672, 19.081], [-0.725, -0.03, 19.14], [-3.001, 3.937, 19.197], [-8.071, 3.868, 18.433], [-5.664, -0.004, 18.58], [-0.788, 2.544, 18.382], [-3.202, 1.25, 18.506]]}, "structure_relaxed_in_r2scan": {"lattice_angstrom": [[0.0, 5.226, 0.0], [-9.716, 0.0, 0.0], [2.04, -1.03, 34.749]], "species": ["Ir", "Nb", "Nb", "Nb", "Nb", "Ir", "Ir", "Ir", "Ir", "Ir", "Ir", "Ir", "Nb", "Nb", "Nb", "Zn", "O", "O", "Zn", "O", "Zn", "O", "Zn", "Zn", "O", "O", "Zn", "O", "O", "O", "Zn", "Zn", "Zn", "Zn", "O", "Zn", "O", "Zn", "O", "Zn", "O", "Zn", "O", "Zn", "O", "Zn", "O", "Zn", "O", "Zn", "O", "Zn", "O", "Zn", "O", "Zn", "O", "Zn", "O", "Zn", "O", "Zn", "O", "Zn", "O", "Zn", "O", "Zn", "O", "Zn", "O", "Zn", "O", "Zn", "O", "Zn", "O", "Zn", "O", "Zn", "O", "Zn", "Zn", "O", "O", "Zn", "O", "O", "Zn", "O", "Zn", "O", "Zn", "Zn", "Zn", "O", "Zn", "O", "O", "O", "Nb", "Nb", "Nb", "Nb", "Ir", "Ir", "Ir", "Ir", "Ir", "Ir", "Ir", "Ir", "Nb", "Nb", "Nb", "Nb", "Nb", "Nb", "Nb", "Nb", "Ir", "Ir", "Ir", "Ir", "Nb", "Nb", "Nb", "Nb", "Ir", "Ir", "Ir", "Ir"], "cartesian_positions_angstrom": [[-8.332, 3.062, -13.815], [-1.029, 4.648, -13.82], [-3.358, 3.292, -13.824], [-5.761, 1.859, -13.861], [-8.294, 0.472, -13.508], [-1.098, 1.963, -13.197], [-5.944, 4.473, -13.13], [-3.471, 0.588, -12.969], [-9.246, 3.938, -11.584], [-7.294, 2.15, -11.601], [-2.212, 3.715, -11.384], [-4.715, 2.658, -11.434], [-1.414, 0.758, -10.886], [-4.53, 5.309, -10.629], [-8.041, 0.37, -10.217], [-0.35, 3.084, -9.406], [-6.258, 5.147, -9.367], [-3.091, 0.644, -9.311], [-6.23, 2.944, -9.424], [0.03, 1.001, -9.272], [-3.29, 2.703, -9.327], [-0.046, 3.346, -7.482], [-0.025, 0.089, -7.443], [-3.195, 5.205, -7.451], [-3.258, 3.237, -7.442], [-6.474, 3.142, -7.483], [-6.43, 5.134, -7.358], [-8.069, 0.63, -6.576], [-4.823, 0.594, -6.533], [-1.619, 0.673, -6.517], [-8.138, 2.621, -6.59], [-1.628, 2.646, -6.518], [-4.861, 2.567, -6.514], [-4.852, -0.01, -4.639], [-4.861, 3.241, -4.673], [-1.62, 0.01, -4.647], [-1.62, 3.262, -4.662], [-8.099, 0.001, -4.666], [-8.101, 3.244, -4.71], [-6.478, 2.62, -3.74], [-6.478, 0.64, -3.74], [-3.239, 2.62, -3.74], [-3.239, 0.64, -3.74], [0.0, 2.62, -3.74], [0.0, 0.64, -3.74], [-3.239, 0.008, -1.87], [-3.239, 3.253, -1.87], [0.0, 0.008, -1.87], [0.0, 3.253, -1.87], [-6.478, 0.008, -1.87], [-6.478, 3.253, -1.87], [-4.858, 2.62, -0.935], [-4.858, 0.64, -0.935], [-1.619, 2.62, -0.935], [-1.619, 0.64, -0.935], [-8.097, 2.62, -0.935], [-8.097, 0.64, -0.935], [-1.619, 0.008, 0.935], [-1.619, 3.253, 0.935], [-8.097, 0.008, 0.935], [-8.097, 3.253, 0.935], [-4.858, 0.008, 0.935], [-4.858, 3.253, 0.935], [-3.239, 2.62, 1.87], [-3.239, 0.64, 1.87], [0.0, 2.62, 1.87], [0.0, 0.64, 1.87], [-6.478, 2.62, 1.87], [-6.478, 0.64, 1.87], [0.0, 0.008, 3.74], [0.0, 3.253, 3.74], [-6.478, 0.008, 3.74], [-6.478, 3.253, 3.74], [-3.239, 0.008, 3.74], [-3.239, 3.253, 3.74], [-1.624, 2.599, 4.634], [-1.612, 0.628, 4.636], [-8.088, 2.642, 4.657], [-8.104, 0.674, 4.616], [-4.861, 2.628, 4.733], [-4.862, 0.632, 4.739], [-1.571, 5.132, 6.444], [-8.107, 5.293, 6.457], [-8.096, 3.338, 6.495], [-1.637, 3.163, 6.513], [-4.887, 5.274, 6.678], [-4.81, 3.256, 6.644], [-6.575, 0.904, 7.383], [-9.692, 2.626, 7.382], [-0.009, 0.644, 7.445], [-3.205, 2.397, 7.478], [-3.128, 0.427, 7.456], [-6.49, 2.906, 7.582], [-7.357, 0.74, 9.121], [-2.847, 4.726, 9.237], [-9.74, 3.284, 9.209], [-0.24, 0.181, 9.329], [-6.881, 3.858, 9.292], [-2.898, 2.677, 9.413], [-4.7, 0.348, 9.576], [-1.242, 2.56, 10.802], [-8.405, 3.52, 10.8], [-3.745, 1.352, 11.034], [-5.9, 4.702, 10.988], [-8.426, 0.981, 11.407], [-1.366, -0.018, 11.564], [-6.091, 2.259, 11.848], [-3.609, 3.781, 11.91], [-0.013, 3.044, 13.204], [-7.321, 4.327, 13.36], [-2.444, 1.732, 13.474], [-4.881, 0.411, 13.546], [-9.596, 0.479, 13.895], [-7.267, 1.769, 14.129], [-2.249, 4.382, 14.111], [-4.79, 3.048, 14.132], [-8.966, 3.434, 15.882], [-6.521, 4.687, 15.953], [-1.641, 2.04, 15.955], [-4.099, 0.784, 16.018], [-8.886, 0.848, 16.504], [-6.429, 2.118, 16.647], [-1.552, 4.714, 16.631], [-3.956, 3.443, 16.606], [-7.775, 1.365, 18.908], [-5.162, 2.92, 18.846], [-0.517, 0.09, 19.091], [-2.744, 4.012, 19.165], [-7.676, 4.081, 18.34], [-5.238, 0.238, 18.572], [-0.337, 2.743, 18.384], [-2.764, 1.446, 18.42]]}}], "notes_on_the_results": {"notes": ["at electron barriers under 0.37 eV the Fermi level is inside r²SCAN's own conduction band, whose electrons may hold the barrier up", "the search could add or remove atoms at the chemical potentials given, as if from a reservoir, and the interface energy includes what that gained; had the two crystals been their only source, with pure elements left over, the same cells would give 0.78 J/m², or less if those elements reacted in turn", "in cell 1 the thin contact has sheared, changed its structure or lost its order, as most atoms in its middle have left its crystal's sites, and the interface energy includes what that gained"]}, "run_times": ["structure search with the learned potential PET-MAD (132 atoms): 377 s on 16 vCPUs (Intel Xeon).", "r²SCAN relaxation in our DFT code (132 atoms): 605 s on 16 vCPUs (Intel Xeon).", "r²SCAN single point in our DFT code (132 atoms): 895 s on 16 vCPUs (Intel Xeon)."]}